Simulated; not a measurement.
{"formula": "Mn2Si", "space_group": "Pnma", "property": "orbital make-up of the electronic states", "method": {"name": "r²SCAN, with Löwdin's projections of the states", "program": "our DFT code", "known_error": "In our tests on 61 crystals, our DFT code and VASP agreed within 0.05 eV on a centre and 1 point on a share nine times in ten, but another choice of orbitals often changes a share by 10 to 60% of itself, and typically moves a centre by 0.1 eV, or by 0.3 for an early metal's d and 0.7 for a metal's p."}, "notes": ["Our DFT code projects the states on free atoms' orbitals, made orthogonal by Löwdin's method, and our own script averages over energy, so counts and shares are approximate.", "A shell's centre is the mean energy of the middle 80% of its filled states, over all its element's atoms, and its marks are the means around their 10% and 90% points. Its count includes its share of the bonds, so a formally empty shell has one too.", "Energies are from the Fermi level, and states are counted down to −12 eV, or −17 for Si 3p. A shell may have gaps between its marks, so its centre is a mean and needn't be a level. Weight in a distant band can pull a mark far out, and the centre too.", "Densities of states are of both spins, and are converged to about 5%, except beside narrow peaks and in dips. Those at the Fermi level are averaged over about 0.1 eV, so beside a steep edge they take in its tail.", "The rest of the states lies in shells that aren't named, such as most elements' outer s, or in no orbital, as between the atoms. Most metals' empty p shells aren't projected on, so their neighbours' counts and shares take in part of that weight.", "The remaining notes are on the crystal's structure and ground state.", "r²SCAN can give a metal moments that are too large, or that the real one lacks, and can choose the wrong order.", "r²SCAN's large moments on Mn made several metals' volumes over 5% too large in our tests."], "values": {"filled_shells": {"Mn 3d": {"electrons_per_atom": 5.9, "centre_eV": -2.29, "lower_mark_eV": -4.6, "upper_mark_eV": -0.7}, "Si 3p": {"electrons_per_atom": 3.2, "centre_eV": -4.25, "lower_mark_eV": -7.0, "upper_mark_eV": -1.7}}, "states_at_the_fermi_level_per_eV_per_atom": 0.44, "mean_states_per_eV_per_atom_in_ranges_from_the_fermi_level": {"−1.5 to 0 eV": 0.98, "−0.3 to 0 eV": 0.48, "0 to 0.3 eV": 0.42, "0 to 1.5 eV": 0.56}, "shares_at_the_fermi_level_percent": {"Mn 3d": 84, "Si 3p": 8, "the rest": 8}, "states_at_the_fermi_level_per_eV_per_atom_of_its_element": {"Mn 3d": 0.55, "Si 3p": 0.1}}, "structure": {"cell": {"a": 5.061, "b": 3.921, "c": 7.485}, "sites": [["Mn", "4c", 0.0832, 0.25, 0.1885], ["Mn", "4c", 0.154, 0.25, 0.54], ["Si", "4c", 0.2038, 0.25, 0.8619]], "relaxed_in": "r²SCAN", "starting_structure": "a calculated one from the Open Quantum Materials Database"}, "ground_state": {"method": "r²SCAN", "program": "our DFT code", "energy_above_hull_meV_per_atom": 78, "magnetic_order": "ferromagnetic"}, "notes_on_the_results": {"notes": ["Within 1.5 eV of the Fermi level the density of states, per eV and atom and averaged over about 0.1 eV, is highest (1.65) at the lower end of that range. Within 1.5 eV of the Fermi level it is lowest (0.41) at +0.20 eV."]}, "run_times": {"this_property": ["Our DFT code, r²SCAN single point with density of states (12 atoms, 315 k-points, 1,989-point k-mesh for the density of states, spin-polarised): 57 s on 16 vCPUs (Intel Xeon)."]}}